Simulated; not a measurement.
{"formula": "Ti3Mn2Ge3", "space_group": "P6_3/mcm", "property": "Bader charges", "method": {"name": "r²SCAN, with Bader's analysis of the density", "program": "our DFT code", "known_error": "In our tests on over 100 crystals, our DFT code's and VASP's mean charges of an element differed by 0.01 e in the median, and by about 0.3 e at most, in perchlorates, where our DFT code's match a calculation with all the electrons."}, "notes": ["A Bader charge is not an oxidation state: in a salt it's usually smaller, and in an alloy it also counts how the atoms share the space.", "Our own script averages the atoms' charges, and gives any maximum of the density on a bond between two like atoms of a non-metal or metalloid to those atoms.", "Electrons between the atoms, as in an electride, count as an atom's unless the density has a maximum there.", "The remaining notes are on the crystal's structure and ground state.", "r²SCAN can give a metal moments that are too large, or that the real one lacks, and can choose the wrong order."], "caution": "The crystal's structure or ground state is in some doubt; see the notes after the results.", "values": {"mean_charges_e": {"Ti": 1.13, "Mn": 0.4, "Ge": -1.4}, "mean_basin_volumes_Å3": {"Ti": 12.3, "Mn": 11.9, "Ge": 20.3}}, "structure": {"cell": {"a": 7.384, "c": 5.142}, "sites": [["Ti", "6g", 0.2461, 0, 0.25], ["Mn", "4d", "1/3", "2/3", 0], ["Ge", "6g", 0.6044, 0, 0.25]], "relaxed_in": "r²SCAN", "starting_structure": "a calculated one from the Alexandria database"}, "ground_state": {"method": "r²SCAN", "program": "our DFT code", "energy_above_hull_meV_per_atom": 83, "magnetic_order": "antiferromagnetic"}, "notes_on_the_results": {"notes": ["The remaining notes are on the crystal's structure and ground state.", "A non-collinear magnetic order, of which none was calculated, is likely to be lower.", "In its magnetic order, a distortion shifts atoms by up to 0.01 Å, which is averaged out in the structure that is given."]}, "run_times": {"this_property": ["Our DFT code, r²SCAN single point with Bader charges (32 atoms, 245 k-points, spin-polarised): 87 s on 16 vCPUs (AMD EPYC)."]}}